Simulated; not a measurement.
{"formula": "Ni5GaP", "space_group": "P4/mmm", "property": "band gap", "method": {"name": "HSE06, without phonons or spin–orbit coupling", "program": "dft", "known_error": "In our tests HSE06 closed several narrow gaps, of up to 0.3 eV, and an optical one of 0.75 eV. A zero can also be false where the real crystal has a lower symmetry."}, "structure": {"cell": {"a": 3.576, "c": 6.159}, "sites": [["Ni", "1a", 0, 0, 0], ["Ni", "4i", 0, 0.5, 0.2882], ["Ga", "1c", 0.5, 0.5, 0], ["P", "1b", 0, 0, 0.5]], "relaxed_in": "r²SCAN", "starting_structure": "a calculated one, made by putting other elements into a structure from the Materials Project or the Crystallography Open Database and relaxing it with the learned potential PET-OMat"}, "values": {"band_gap_eV": 0.0}, "ground_state": {"method": "r²SCAN", "program": "dft", "energy_above_hull_meV_per_atom": 0, "band_gap_eV": 0.0, "magnetic_order": "none"}, "run_times": {"this_property": ["HSE06 single point with band energies (7 atoms, 216 k-points, bands at 6 k-points): 15 s on 16 vCPUs (AMD EPYC)."]}}